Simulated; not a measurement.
{"formula": "LiHoO2", "space_group": "P2_1/c", "property": "elastic stiffness", "method": {"name": "r²SCAN, from the stresses under strains of about 1% with the atoms relaxed, at 0 K", "program": "our DFT code", "known_error": "In our tests of r²SCAN on semiconductors and insulators without moments, the bulk modulus was typically 6% from the measured one (167 crystals), and the shear modulus 4%, mostly too high (57)."}, "notes": ["The constants are the independent ones, in Voigt's notation, with x along a and y in the plane of a and b.", "The first three moduli are a polycrystal's, as Hill's means of Reuss's and Voigt's bounds, and they give the sound speeds and the Debye temperature. The hydrostatic bulk modulus is a single crystal's, in the limit of zero pressure. The minimum conductivity is Cahill's estimate of what vibrations alone would carry in the same solid fully disordered, at high temperature, and isn't the crystal's.", "An elastically stable crystal can still have unstable vibrations.", "With 4f held in the core, any softening from those electrons' order or their response to a strain is left out. In our tests on 19 such crystals of trivalent lanthanides, eight of them elements, the bulk modulus was typically 4% from the measured one.", "The remaining notes are on the crystal's structure and ground state.", "A real form can lie above another if it is made at high pressure or temperature. DFT can also misrank two forms, as r²SCAN puts rutile above anatase, and hcp Co above bcc.", "Ho is calculated as trivalent, with its 4f electrons held in the core, so their moment and levels are left out. Its PAW file is pslibrary's, regenerated with an added f projector that was set by agreement with VASP.", "The gap in r²SCAN is usually too narrow, but the 4f levels that are left out, above all Pr's and Tb's, can really lie inside a wide gap, and make the real one narrower still."], "caution": "The crystal's structure or ground state is in some doubt; see the notes after the results.", "values": {"bulk_modulus_GPa": 117, "shear_modulus_GPa": 52.7, "young_modulus_GPa": 138, "poisson_ratio": 0.3, "elastically_stable": true, "elastic_constants_GPa": {"C11": 157, "C12": 85.6, "C13": 89.1, "C22": 216, "C23": 103, "C33": 203, "C44": 60.3, "C55": 63.6, "C66": 52.8, "C15": 39.3, "C25": 3.1, "C35": 26.7, "C46": -0.5}, "density_g_per_cm3": 6.67, "hydrostatic_bulk_modulus_GPa": 109, "bulk_modulus_bounds_GPa": [109, 126], "shear_modulus_bounds_GPa": [50.2, 55.2], "universal_anisotropy_index": 0.66, "bulk_over_shear_modulus": 2.23, "young_moduli_along_x_y_z_GPa": [92.9, 142, 133], "linear_compressibilities_along_x_y_z_per_TPa": [5.28, 1.43, 2.45], "longitudinal_sound_speed_km_per_s": 5.31, "transverse_sound_speed_km_per_s": 2.81, "mean_sound_speed_km_per_s": 3.14, "debye_temperature_K": 401, "minimum_lattice_thermal_conductivity_W_per_m_K": 1.1}, "structure": {"cell": {"a": 6.144, "b": 6.086, "c": 6.236, "beta": 119.42}, "sites": [["Li", "4e", 0.2062, 0.157, 0.432], ["Ho", "4e", 0.2676, 0.6311, 0.5231], ["O", "4e", 0.0474, 0.6079, 0.7364], ["O", "4e", 0.4869, 0.1742, 0.1509]], "relaxed_in": "r²SCAN", "starting_structure": "a calculated one from the Materials Project"}, "ground_state": {"method": "r²SCAN", "program": "our DFT code", "energy_above_hull_meV_per_atom": 13, "magnetic_order_without_4f_moments": "none"}, "notes_on_the_results": {"notes": ["The remaining notes are on the crystal's structure and ground state.", "The crystal lies 13 meV per atom above another structure of this formula, one built by analogy with a form of LiDyO₂, in space group Pnma."]}, "run_times": {"this_property": ["Our DFT code, r²SCAN relaxation in a fixed cell for the elastic constants, 9 runs (16 atoms, 90 k-points): from 8 s to 20 s (both of those: 5 steps) on 16 vCPUs (AMD EPYC), summing to 2.1 min."]}}